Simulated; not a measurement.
{"formula": "Au3P11", "space_group": "Cm", "property": "dielectric response", "method": {"name": "r²SCAN perturbation theory, at 0 K", "program": "dft", "known_error": "In our tests against measurements, in r²SCAN, electronic permittivities over 5, in transition metals' compounds, were typically 16% too high (12 crystals), and static ones under 20 in those compounds were 13% off (10, mostly measured at room temperature)."}, "notes": ["In our tests on crystals that have gaps under 1.5 eV and no Pb or Bi, the electronic permittivity was up to 40% off.", "The indices and the reflectance, at normal incidence, hold well below the gap and above the vibrations, and the polarisability is by Clausius and Mossotti's relation. A single permittivity is a mean over directions, and the single index and the reflectance follow from the mean electronic permittivity. The principal indices are listed lowest first, and the birefringence is their spread.", "Tensors have x along a and y in the plane of a and b, and a Born tensor is that of the atom at its site's listed position, with a row for each direction of the field. An element's sites are numbered in the structure's order.", "The listed frequencies are harmonic, at Γ and transverse, with each degenerate set given once. Stability away from Γ wasn't calculated.", "The static permittivity is for a cell that keeps its shape, so it leaves out any part from a piezoelectric strain.", "The values leave out spin–orbit coupling."], "caution": "Some of these results are doubtful; see the notes after them.", "structure": {"cell": {"a": 12.907, "b": 7.536, "c": 6.506, "beta": 118.89}, "sites": [["Au", "2a", 0, 0, 0], ["Au", "2a", 0.3034, 0, 0.8752], ["Au", "2a", 0.6005, 0, 0.7998], ["P", "2a", 0.0996, 0, 0.7559], ["P", "2a", 0.5121, 0, 0.0583], ["P", "2a", 0.7823, 0, 0.7498], ["P", "4b", 0.0161, 0.2347, 0.5353], ["P", "4b", 0.0747, 0.2513, 0.2644], ["P", "4b", 0.2642, 0.2688, 0.5254], ["P", "4b", 0.3336, 0.3492, 0.292]], "relaxed_in": "r²SCAN", "starting_structure": "a calculated one from the Open Quantum Materials Database"}, "values": {"static_permittivity": 14.4, "electronic_permittivity": 13.9, "ionic_permittivity": 0.47, "refractive_index": 3.73, "principal_refractive_indices": [3.704, 3.731, 3.762], "birefringence": 0.057, "reflectance_below_the_gap": 0.333, "electronic_polarisability_Å3_per_formula_unit": 53.7, "static_permittivity_tensor": [[14.1, 0, 0.1], [0, 14.3, 0], [0.1, 0, 14.8]], "electronic_permittivity_tensor": [[13.9, 0, 0], [0, 13.7, 0], [0, 0, 14.1]], "born_charges_e": [{"site": "Au1", "mean": 0.05, "tensor": [[0.16, 0, -0.07], [0, -0.02, 0], [0.4, 0, 0.02]]}, {"site": "Au2", "mean": 0.32, "tensor": [[-0.08, 0, 0.04], [0, 0.52, 0], [-0.41, 0, 0.51]]}, {"site": "Au3", "mean": 0.32, "tensor": [[0.46, 0, -0.35], [0, 0.5, 0], [0.05, 0, 0.01]]}, {"site": "P1", "mean": -0.29, "tensor": [[-0.38, 0, 0.07], [0, -0.09, 0], [0.02, 0, -0.41]]}, {"site": "P2", "mean": -0.15, "tensor": [[-0.38, 0, 0], [0, -0.3, 0], [0.1, 0, 0.23]]}, {"site": "P3", "mean": -0.36, "tensor": [[-0.52, 0, -0.28], [0, -0.46, 0], [-0.05, 0, -0.1]]}, {"site": "P4", "mean": -0.04, "tensor": [[0.01, 0.62, -0.14], [0.17, 0.37, -0.25], [-0.7, -0.4, -0.52]]}, {"site": "P5", "mean": -0.06, "tensor": [[-0.28, 0.37, 0.09], [-0.14, 0.22, 0.1], [-0.02, -0.05, -0.11]]}, {"site": "P6", "mean": -0.02, "tensor": [[0.27, 0.16, 0.27], [0.36, 0.05, 0.52], [0.55, 0.13, -0.39]]}, {"site": "P7", "mean": 0.18, "tensor": [[0.36, 0.1, 0.08], [-0.06, -0.71, -0.71], [0.11, -0.35, 0.89]]}], "infrared_active_frequencies_cm-1": [26, 41, 53, 65, 66, 73, 88, 98, 107, 127, 137, 158, 177, 202, 209, 226, 248, 251, 254, 278, 292, 318, 337, 345, 375, 387, 390, 398, 401, 415, 427, 429, 438, 440, 442, 449, 456, 465, 478], "permittivity_that_each_adds": [0.11, 0.03, 0.01, 0.02, 0.03, 0.01, 0.08, 0.0, 0.0, 0.01, 0.01, 0.0, 0.0, 0.0, 0.0, 0.0, 0.03, 0.03, 0.01, 0.0, 0.01, 0.02, 0.0, 0.0, 0.0, 0.0, 0.0, 0.0, 0.0, 0.01, 0.0, 0.01, 0.02, 0.01, 0.0, 0.01, 0.0, 0.0, 0.0], "other_optical_frequencies_cm-1": [], "highest_polar_longitudinal_frequency_cm-1": 478}, "ground_state": {"method": "r²SCAN", "program": "dft", "energy_above_hull_meV_per_atom": 20, "magnetic_order": "none"}, "notes_on_the_results": {"notes": ["The k-mesh may be coarse for the vibrations. It wasn't refined further, since a small error in their forces would change the static permittivity by under 4%.", "The least direct gap is only 1.06 eV in r²SCAN, whose gaps are usually too narrow, so the electronic permittivity and the figures that grow with it may be too large. In our tests r²SCAN's ε∞ was 7% above measurement in GaAs, but 29% in Cu₂O, whose band edge has d states.", "Of the 0.47 that the ions add to the mean permittivity, 0.11 comes from the vibration at 26 cm⁻¹ (kinetic energy 92% Au) and 0.08 from that at 88 cm⁻¹ (67% P and 33% Au). The polar vibrations' mean frequency, weighted by what each adds and taken over inverse squares, is 47 cm⁻¹.", "The lowest optical vibration's kinetic energy is 92% Au, and the highest one's 100% P.", "The remaining notes are on the crystal's structure and ground state.", "The crystal's relaxation moved far from the starting structure.", "At its size, the gap in r²SCAN is typically 20 to 40% too narrow, by our tests, and can be under half the real one."]}, "run_times": {"this_property": ["r²SCAN DFPT Γ-point phonons, permittivity and Born charges with their ground state (14 atoms, 80 k-points, 252-point k-mesh for the density and further k-points of its own for the field's response): 9.2 min on 16 vCPUs (Intel Xeon)."]}}